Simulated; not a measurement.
{"formula": "BaV3O8", "space_group": "P-1", "property": "surface energy and band edges", "of": {"face": "(1 0 2)", "termination": "half a plane of O, with O at 0.80 Å beneath it as cut"}, "method": {"name": "r²SCAN+U (U = 1 eV on V) on a slab, with HSE06 for the band edges that are marked so", "program": "dft", "known_error": "Magnets with a gap are untested, and on ten faces of other crystals ionisation energies were on average 0.8 eV too low in r²SCAN and 0.4 eV off in HSE06, and up to 1.7 and 1.1 too low. No slab in those tests had a U."}, "notes": ["The slab was started in the crystal's magnetic order, and no other was tried at the face.", "The band edges are the crystal's own, and leave out the face's states in the gap.", "The moments are sizes, for each element's outermost atoms, however deep those lie. Each is within a sphere whose radius is about 0.4 of its atom's shortest bond, so a change in that bond at the face changes the value by that alone.", "The cut leaves half of one plane on each side, and a face that ends in a whole plane can have very different values.", "The cut breaks 8.5 Ba–O (2.97 to 3.06 Å) and 4.2 V–O (1.86 Å) bonds per nm², for the two new faces together.", "The slab is bare and stoichiometric. A learned potential (PET-OMat) chose its cut and starting positions, from which r²SCAN+U relaxed it, with its middle held. A reconstruction may have been missed.", "The remaining notes are on the crystal's structure and ground state.", "r²SCAN+U can choose the wrong magnetic order, or give one to a crystal that really has none.", "A U can give moments to a compound with one d electron that really has none, as it does the metal SrVO₃, and VO₂, whose ions really pair.", "With a U, an order of the d orbitals can distort a crystal far more than it really does."], "caution": "Some of these results are doubtful; see the notes after them.", "values": {"surface_energy_J_per_m2": 0.35, "ionisation_energy_eV": 6.67, "electron_affinity_eV": 5.47, "ionisation_energy_hse06_eV": 7.78, "electron_affinity_hse06_eV": 5.12, "gap_at_face_eV": 0.7, "filled_surface_states_above_valence_top_eV": 0.49, "tensile_surface_stress_averaged_over_directions_N_per_m": -0.3, "outer_atoms_move_out_from_slab_middle_A": {"O": 0.09}, "moment_within_spheres_of_topmost_atoms_μB": {"V": 0.01}, "their_moment_within_spheres_in_the_crystal_μB": {"V": 0.03}}, "structure": {"cell": {"a": 5.028, "b": 5.046, "c": 7.808, "alpha": 89.72, "beta": 71.23, "gamma": 60.32}, "sites": [["Ba", "1a", 0, 0, 0], ["V", "1g", 0, 0.5, 0.5], ["V", "2i", 0.4769, 0.7651, 0.2842], ["O", "2i", 0.1216, 0.758, 0.3437], ["O", "2i", 0.2156, 0.5245, 0.6477], ["O", "2i", 0.3642, 0.3169, 0.9441], ["O", "2i", 0.4076, 0.1292, 0.3394]], "relaxed_in": "r²SCAN+U (U = 1 eV on V)", "starting_structure": "a calculated one from the Alexandria database", "slab": {"atoms": 72, "thickness_A": 20.4, "surface_cell": {"a": 5.05, "b": 9.34, "gamma": 89.4}}}, "ground_state": {"method": "r²SCAN+U", "program": "dft", "energy_above_hull_meV_per_atom": 54, "magnetic_order": "ferromagnetic", "kind_of_order_is_decided_in_this_method": false}, "notes_on_the_results": {"notes": ["Relaxing moves O atoms by up to 2.0 Å, so the values are of a face that has rearranged, and may no longer end as it was cut.", "In HSE06 the crystal and the slab may have their open shells in different states, so its band edges are less sure.", "The surface stress isn't converged with thickness: a thinner slab gives 0.0 N/m.", "In the slab's middle, the orbitals that have a U started from the crystal's own filling. Near its faces they went on from a thinner slab's, which had started from that too. The free atoms were slightly shaken. Some or all of the outer V ions ended in another filling than the crystal's. The outer ions' other fillings weren't searched, and one may lie lower.", "Another cut of this face gives 0.36 J/m².", "The remaining notes are on the crystal's structure and ground state.", "The crystal's relaxation began in space group R-3 with 12 atoms in the primitive cell, and didn't keep that symmetry.", "The crystal lies 54 meV per atom above another structure of this formula, one from the Materials Project in space group P2_1/m.", "The magnetic order is undecided, since the lowest states are too close to rank with confidence."]}, "run_times": {"this_property": ["The learned potential PET-OMat, first guess at the structure, which DFT may not use (12 atoms): 16 s on 4 vCPUs (AMD EPYC).", "The learned potential PET-OMat, screening and relaxations of candidate slabs, 3 runs (at most 96 atoms): from 2.5 min (1 face) to 12 min (17 faces) on 16 vCPUs (AMD EPYC), summing to 18 min.", "r²SCAN+U relaxation in a fixed cell, 9 runs (spin-polarised): from 26 s (12 atoms, 96 k-points, 7 steps) to 5.6 min (72 atoms, 6 k-points, cell with vacuum, 15 steps) on 16 vCPUs (AMD EPYC), summing to 21 min.", "r²SCAN+U single point, 13 runs (spin-polarised): from 8 s (12 atoms, 96 k-points) to 2.5 min (72 atoms, 18 k-points, cell with vacuum) on 16 vCPUs (AMD EPYC), summing to 10 min.", "r²SCAN+U single point with band energies, 2 runs (72 atoms, bands at 22 k-points, spin-polarised, cell with vacuum): 3.0 min (12 k-points) and 3.8 min (18 k-points) on 16 vCPUs (AMD EPYC).", "r²SCAN+U single point with band energies (12 atoms, 48 k-points, bands at 1 k-point, spin-polarised): 14 s on 4 vCPUs (AMD EPYC).", "HSE06 single point with band energies (12 atoms, 48 k-points, bands at 3 k-points, spin-polarised): 35 s on 16 vCPUs (AMD EPYC).", "HSE06 single point, 2 runs (48 atoms, spin-polarised, cell with vacuum): 60 min (6 k-points) and 3.6 h (8 k-points) on 16 vCPUs (AMD EPYC).", "Together these used 89 vCPU-hours.", "These runs were for 4 cuts of its faces together."]}}